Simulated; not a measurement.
{"formula": "Co21Ge2B6", "space_group": "Fm-3m", "property": "pair of antisites", "of": {"defect": "Co and Ge on each other's sites", "charge": 0}, "method": {"name": "r²SCAN supercell, relaxed in a fixed cell", "program": "dft", "known_error": "It wasn't checked against measurement; in our tests larger cells changed it by up to 0.52 eV, and may change it by more where the two atoms aren't neighbours or leave their sites."}, "notes": ["Two nearby atoms of unlike elements, from among B, Co and Ge, were exchanged in a ferromagnetic supercell of 116 atoms that repeats every 10.4 Å, and all atoms were relaxed in the fixed cell.", "An element's sites are numbered in the order in which the structure lists them.", "The remaining notes are on the crystal's structure and ground state.", "r²SCAN puts the magnetic metals Cr, Fe and Co too low in energy beside many of their compounds, so one that has been made can seem unstable, most of all where that element is among its competing phases.", "r²SCAN can give a metal moments that are too large, or that the real one lacks, and can choose the wrong order."], "structure": {"cell": {"a": 10.384}, "sites": [["Co", "4a", 0, 0, 0], ["Co", "32f", 0.3802, 0.3802, 0.3802], ["Co", "48h", 0, 0.1698, 0.1698], ["Ge", "8c", 0.25, 0.25, 0.25], ["B", "24e", 0.2788, 0, 0]], "relaxed_in": "r²SCAN", "starting_structure": "a calculated one from the Materials Project"}, "values": {"energy_to_exchange_two_nearby_atoms_eV": 0.53}, "ground_state": {"method": "r²SCAN", "program": "dft", "energy_above_hull_meV_per_atom": 27, "magnetic_order": "ferromagnetic"}, "notes_on_the_results": {"notes": ["The cheapest pair is Co1–Ge (4.50 Å), whose exchange takes 0.53 eV.", "The mean distance to the atoms that were nearest to each site goes from 2.49 to 2.51 Å with Ge on Co1's site (12 Co) and from 2.34 to 2.33 Å with Co on Ge's site (4 Co).", "The exchanged atoms' moments: Co +2.2 μB, against +2.1 on its own site. Each is counted in a sphere whose size follows the atom's shortest bond, so part of a change can come from that. It changes the crystal's net moment by +3.40 μB.", "A learned potential (PET-OMat) gave DFT its first guesses, and found no other low minimum by pushing the atoms around this pair, leaving aside any in which it goes back. Also relaxed: Co3–Ge (2.85 Å), 0.40 eV higher; B–Co2 (2.05 Å), 2.31 eV higher; B–Co2 (4.46 Å), 3.51 eV higher; B–Co2 (3.95 Å), 3.54 eV higher. Part of that comparison is only on the relaxation's coarser k-points. Further pairs were relaxed only with that potential, which puts Co2–Ge (2.34 Å), B–Ge (3.68 Å), B–Co3 (2.09 Å) and B–Co1 (2.89 Å) higher, though it can misrank them."]}, "run_times": {"this_property": ["Choice of a supercell, 2 runs: 1 to 2 s each on 16 vCPUs (AMD EPYC).", "The learned potential PET-OMat, relaxations of a supercell with an antisite pair, 2 runs (116 atoms): 47 s (7 defect positions) and 1.8 min (2 defect positions) on 16 vCPUs (AMD EPYC).", "r²SCAN relaxation in a fixed cell, 2 runs (116 atoms, 3×3×3 k-mesh, spin-polarised, 4 steps): 5.2 to 11 min each on 16 vCPUs (AMD EPYC).", "r²SCAN single point, 7 runs (116 atoms, spin-polarised): from 3.7 min (3×3×3 k-mesh) to 21 min (128 k-points) on 16 vCPUs (AMD EPYC), summing to 64 min.", "r²SCAN single point (116 atoms, 128 k-points, spin-polarised): 27 min on 32 vCPUs (Intel Xeon).", "r²SCAN relaxation in a fixed cell, 5 runs (116 atoms, 3×3×3 k-mesh, spin-polarised): from 2.9 min (4 steps) to 15 min (12 steps) on 16 vCPUs (AMD EPYC), summing to 50 min.", "r²SCAN single point (29 atoms, 8×8×8 k-mesh, spin-polarised): 28 s on 16 vCPUs (AMD EPYC).", "r²SCAN single point (29 atoms, 108 k-points, spin-polarised): 38 s on 4 vCPUs (AMD EPYC).", "Together these used 50 vCPU-hours.", "Its runs, timed or not, include those on the perfect crystal."]}}